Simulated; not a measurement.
{"formula": "Ca3Ni7Ag2", "space_group": "R-3m", "property": "magnetocrystalline anisotropy and orbital moments", "method": {"name": "r²SCAN with spin–orbit coupling, in the projected form, by second variation, summed by tetrahedra, without the spins' canting", "program": "dft", "known_error": "On 20 ferromagnetic metals in our tests, given their measured structures and orders, it had the measured easy direction for 16 and the anisotropy constant within a factor of two for 10, but another order can reverse its sign. r²SCAN has no unique form for spins that can tilt. On 60 random magnets with small cells, in the DFT code but with smearing, older PAW data and coarser k-meshes, the spin–orbit part in its multicollinear form, which we trust less, differed from the projected form's by a median of 21%, and had the other sign for 6."}, "notes": ["The anisotropy is for 0 K, and includes the dipolar energy. We haven't tested the orbital moments against measurements.", "An element's sites are numbered as they come in the structure."], "caution": "The crystal's structure or ground state is in some doubt; see the notes after the results.", "values": {"anisotropy_constant_MJ_per_m3": 0.046, "anisotropy_energy_meV_per_magnetic_atom": 0.0076, "easy_axis": "c", "direction_is_clear_of_the_k_point_error": true, "spin_magnetisation_T": 0.11, "orbital_moments_μB": {"spins along c": {"Ni1": 0.033, "Ni2": 0.027}, "spins along a": {"Ni1": 0.029, "Ni2": 0.027}}}, "structure": {"cell": {"a": 5.069, "c": 25.029}, "sites": [["Ca", "3a", 0, 0, 0], ["Ca", "6c", 0, 0, 0.1403], ["Ni", "3b", 0, 0, 0.5], ["Ni", "18h", 0.1665, 0.8335, 0.421], ["Ag", "6c", 0, 0, 0.333]], "relaxed_in": "r²SCAN", "starting_structure": "a calculated one from the Open Quantum Materials Database"}, "ground_state": {"method": "r²SCAN", "program": "dft", "energy_above_hull_meV_per_atom": 73, "magnetic_order": "ferromagnetic", "kind_of_order_is_decided_in_this_method": false}, "notes_on_the_results": {"notes": ["Spin–orbit coupling is added to the collinear state by second variation. In r²SCAN the spin moments within atomic spheres are Ca2 −0.03, Ni1 0.45, Ni2 0.31 μB.", "The easy axis is c. Spins at right angles to it, along a, cost 0.0076 meV per magnetic atom more, so K = 0.046 MJ/m³, to within about 0.017 from the k-points and how they are summed.", "In meV per magnetic atom, the energy along a less that along c is made of +0.0052 from spin–orbit coupling in second variation with smearing, +0.0026 from removing the smearing and −0.0002 from the dipolar fields between the atoms (without a sample's shape). Half the change in each element's spin–orbit energy is Ca −0.0004, Ni +0.0022, Ag +0.0029. That splits what two elements cause together equally between them, and would add up to the first part if second order were exact.", "Orbital moments are means over a site's atoms, projected on orthogonalised (Löwdin) atomic orbitals, in second variation, and positive where parallel to the atom's spin.", "The anisotropy field 2|K|/M would be 1.01 T and the hardness 2.11, but no field, magnetic hardness or energy product is given as a value where μ₀M is under 0.2 T.", "The dipolar part is summed over the spin density of the run without spin–orbit coupling. It leaves out each atom's field on itself, taking an atom to be all the points that lie nearest to it. With touching spheres as the atoms, it would be −0.0001 meV per magnetic atom, in place of −0.0002.", "In its projected form, r²SCAN sees the spin density only along the direction that is being tested, so a tilt of the spins away from that direction has no exchange field. Symmetry lets the spins cant when they lie along some of these directions. The projected form leaves out the energy of that canting, which can exceed the whole anisotropy, and reverse its sign.", "The finest k-mesh has 2,048 points. The directions' energies are summed on it by tetrahedra, which have no smearing but converge more slowly with the k-mesh. The density, the spin and orbital moments and the elements' shares have a Gaussian smearing of 0.1 eV. The PAW data and the cutoff, of 528 eV, are the defaults of the DFT code.", "The remaining notes are on the crystal's structure and ground state.", "The magnetic order is undecided, since the lowest states are too close to rank with confidence. DFT often gives a metal weak moments that the real one lacks, so this one's may not be real."]}, "run_times": {"this_property": ["r²SCAN single point (12 atoms, 256 k-points, spin-polarised): 27 s on 4 vCPUs (Intel Xeon).", "NumPy and SciPy, dipolar sum over the spin density: 6 s on 4 vCPUs (Intel Xeon).", "r²SCAN single point with force-theorem magnetic anisotropy, continued from the converged state (12 atoms, 256 k-points, 2,048-point k-mesh for the non-self-consistent bands, spin-polarised): 4.2 min on 4 vCPUs (Intel Xeon).", "Together these used 19 vCPU-minutes."]}}